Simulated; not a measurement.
{"layers_of": "H", "formula": "H", "series": "Only the coverage changes.", "face": "Ir(111)", "about": "Part of a network of reactions for the thermal atomic layer deposition of Ir on itself. The slab was cut from the crystal at rev-vdW-DF2's lattice (a = 3.859 Å), and is 11.1 Å thick, with its lowest 67% of atoms held. In rev-vdW-DF2's tests of this slab with Cl, CO and an adatom, a finer k-mesh than the energies' moved an energy of adsorption by up to 0.02 eV (1.0%), a wider cell (where the site was the same) by 0.05 eV (2.3%), and more held layers by 0.06 eV (2.9%), where the percentages are of those energies' mean size.", "method": "Plane-wave PAW DFT in our DFT code. rev-vdW-DF2 made the structures and vibrations, from starts that learned potentials proposed, and r²SCAN+rVV10, optB88-vdW and RPBE are single points on those structures. optB88-vdW is close kin to rev-vdW-DF2, so their agreement shows little. RPBE has no dispersion, so it binds large fragments too weakly, to the slab and to each other. A star marks what is adsorbed. Energies are electronic, with no zero-point energy unless they say so. PET-MAD ran with D3 dispersion. The slab is Ir96, with its lowest 64 atoms held, in a cell of 1.03 nm² by 25 Å, with a dipole correction. Its k-mesh is 2×2 shifted for structures and 3×3 shifted for energies, which are extrapolated from a Gaussian smearing of 0.2 eV. Each energy had a search for lower electronic states. rev-vdW-DF2's also tested for a magnet, and the other methods have spin only where it found one. Each layer is the lowest that was found with every copy whole and touching the slab, and with no atom of the slab over about 1.8 Å from its site. It has to repeat with the cell, so an order that doesn't fit is missed. Copies may not come within bonding distance, of about 1.25 single bonds, except by metal, Si or B atoms, or as bare P. Nothing here tests a layer against breaking up, or against a compound of the film.", "known_errors": ["Against 9 binding energies of H, O and small molecules on Ru, Rh and Ir, derived from measurements, the mean absolute error was 0.33 eV (29% of the mean size) in rev-vdW-DF2, 0.49 (43%) in r²SCAN+rVV10, 0.33 (29%) in optB88-vdW and 0.29 (25%) in RPBE. In rev-vdW-DF2, all of them were too strong. RPBE's error is mostly that of NH₃ and two alkanes, which it binds too weakly or not at all. In rev-vdW-DF2, 7 differences between them of over 0.2 eV (0.61 on average) were 25% off, and 100% had the right sign. So rev-vdW-DF2 missed our pass mark (0.2 eV and 25%, with differences under 50% off and 85% right in sign). Trends between faces are barely tested. No measured case had a halogen, a precursor or a large ligand, or was on Mo or a compound.", "Against the 7 densest layers seen in vacuum on Ru and Rh, the mean absolute error was 0.10 of a layer (17% of the mean size) in rev-vdW-DF2, 0.14 (23%) in r²SCAN+rVV10, 0.10 (17%) in optB88-vdW and 0.08 (14%) in RPBE. Ours end where one more molecule binds by under 30 kT, partly at assumed temperatures, and Cl's and Br's were 56% and 31% too dense in rev-vdW-DF2, though slow sticking may limit the measured ones. Against 2 measured falls of binding with coverage on Ru, the mean absolute error was 0.18 eV (41% of the mean size) in rev-vdW-DF2, 0.15 (34%) in r²SCAN+rVV10, 0.18 (40%) in optB88-vdW and 0.07 (16%) in RPBE. So rev-vdW-DF2 met our pass mark (20% in the layers, and 0.2 eV and 50% in the falls). No measured case was of a large ligand, or on Mo or a compound.", "For 42 random fragments and faces, a search twice as long from another seed differed by 0.010 eV a copy on average over 216 counts (4% of their mean change with coverage), and 0.24 at worst, where no atom of the slab had moved by over 0.8 Å. Where one had, it was 0.037 eV a copy on average over 69 counts (11% of their mean change with coverage), and 0.23 at worst.", "In 54 random cases with no spin in the narrower cells, VASP's r²SCAN+rVV10 gave the changes in a copy's mean energy with coverage within 0.011 eV of this program's on average (2.4% of their mean size), and 0.05 eV at worst."], "search": "At each count the learned potential PET-MAD began 64 to 96 relaxations, of ordered and random arrangements and of changes to the lowest. Another learned potential also ranked the lowest, with short anneals. Further starts had the copies moved to the lone one's sort of site. DFT relaxed up to 8 of each count, and a lower one may exist.", "reaction": "½ H2(g) → H*", "how_to_read": "A further copy's energy is the mean for those added since the row before. Structures have z from the clean slab's highest atom. Only the last listed copy vibrates, with everything else still, and it needn't be a typical one.", "clean_face_in_rev-vdW-DF2": {"sides_Å": [[10.91, 0.0], [-5.46, 9.45]], "repeats_of_its_smallest_cell": 16, "work_function_eV": 5.75, "highest_atoms_Å": "Ir 0.00 0.00 -2.18; Ir -1.36 2.36 -2.18; Ir -2.72 4.72 -2.18; Ir -4.09 7.09 -2.18; Ir 2.73 0.00 -2.18; Ir 1.37 2.36 -2.18; Ir 0.00 4.72 -2.18; Ir -1.36 7.09 -2.18; Ir 5.46 0.00 -2.18; Ir 4.10 2.36 -2.18; Ir 2.73 4.72 -2.18; Ir 1.37 7.09 -2.18; Ir 8.19 0.00 -2.18; Ir 6.83 2.36 -2.18; Ir 5.46 4.72 -2.18; Ir 4.10 7.09 -2.18; Ir 0.01 1.57 0.00; Ir -1.35 3.93 0.00; Ir -2.72 6.29 0.00; Ir -4.08 8.66 0.00; Ir 2.74 1.57 0.00; Ir 1.38 3.93 0.00; Ir 0.01 6.29 0.00; Ir -1.35 8.66 0.00; Ir 5.47 1.57 0.00; Ir 4.11 3.93 0.00; Ir 2.74 6.29 0.00; Ir 1.38 8.66 0.00; Ir 8.20 1.57 0.00; Ir 6.83 3.93 0.00; Ir 5.47 6.29 0.00; Ir 4.11 8.66 0.00"}, "layers": [{"copies": 1, "per_nm²": 1.0, "each_further_copy_eV": {"rev-vdW-DF2": -0.5, "r²SCAN+rVV10": -0.62, "optB88-vdW": -0.47, "RPBE": -0.37, "range": "0.25 eV, 51% of their mean size (0.15 eV without RPBE)", "signs": "agree"}, "in_rev-vdW-DF2": {"copies_by_their_bonds": {"H to 1 Ir": 1}, "bonds_to_the_slab_Å": {"H–Ir": "1.60"}, "mean_bader_charge_e": -0.06, "work_function_eV": 5.73, "largest_move_of_a_slab_atom_Å": 0.09, "the_last_copy's_wavenumbers_cm-1": "385 397 2122", "structure_Å": "H 5.49 1.56 1.69"}}, {"copies": 4, "per_nm²": 3.9, "each_further_copy_eV": {"rev-vdW-DF2": -0.49, "r²SCAN+rVV10": -0.6, "optB88-vdW": -0.46, "RPBE": -0.37, "range": "0.23 eV, 48% of their mean size (0.14 eV without RPBE)", "signs": "agree"}, "mean_of_all_copies_eV": {"rev-vdW-DF2": -0.49, "r²SCAN+rVV10": -0.61, "optB88-vdW": -0.46, "RPBE": -0.37}, "in_rev-vdW-DF2": {"copies_by_their_bonds": {"H to 1 Ir": 4}, "bonds_to_the_slab_Å": {"H–Ir": "1.60"}, "to_the_nearest_other_copy_Å": "5.46", "mean_bader_charge_e": -0.06, "work_function_eV": 5.67, "largest_move_of_a_slab_atom_Å": 0.09, "the_last_copy's_wavenumbers_cm-1": "385 395 2121", "structure_Å": "H 12.32 3.91 1.69; H 9.60 8.64 1.69; H 4.14 8.64 1.69; H 6.87 3.91 1.69"}}, {"copies": 6, "per_nm²": 5.8, "each_further_copy_eV": {"rev-vdW-DF2": -0.45, "r²SCAN+rVV10": -0.56, "optB88-vdW": -0.41, "RPBE": -0.3, "range": "0.26 eV, 60% of their mean size (0.15 eV without RPBE)", "signs": "agree"}, "mean_of_all_copies_eV": {"rev-vdW-DF2": -0.48, "r²SCAN+rVV10": -0.59, "optB88-vdW": -0.45, "RPBE": -0.35}, "in_rev-vdW-DF2": {"copies_by_their_bonds": {"H to 1 Ir": 6}, "bonds_to_the_slab_Å": {"H–Ir": "1.60"}, "to_the_nearest_other_copy_Å": "2.75 to 4.72", "mean_bader_charge_e": -0.05, "work_function_eV": 5.64, "largest_move_of_a_slab_atom_Å": 0.08, "the_last_copy's_wavenumbers_cm-1": "393 454 2123", "structure_Å": "H 12.33 3.95 1.67; H 9.59 8.64 1.68; H 4.09 8.65 1.67; H 6.88 3.88 1.68; H 10.94 1.56 1.66; H 5.50 6.28 1.66"}}, {"copies": 8, "per_nm²": 7.8, "each_further_copy_eV": {"rev-vdW-DF2": -0.44, "r²SCAN+rVV10": -0.55, "optB88-vdW": -0.4, "RPBE": -0.29, "range": "0.26 eV, 62% of their mean size (0.15 eV without RPBE)", "signs": "agree"}, "mean_of_all_copies_eV": {"rev-vdW-DF2": -0.47, "r²SCAN+rVV10": -0.58, "optB88-vdW": -0.44, "RPBE": -0.33}, "in_rev-vdW-DF2": {"copies_by_their_bonds": {"H to 1 Ir": 8}, "bonds_to_the_slab_Å": {"H–Ir": "1.60"}, "to_the_nearest_other_copy_Å": "2.71 to 2.76", "mean_bader_charge_e": -0.05, "work_function_eV": 5.63, "largest_move_of_a_slab_atom_Å": 0.08, "the_last_copy's_wavenumbers_cm-1": "404 474 2126", "structure_Å": "H 12.29 3.94 1.66; H 9.61 8.60 1.67; H 4.10 8.67 1.66; H 6.88 3.88 1.67; H 10.90 1.57 1.66; H 5.53 6.28 1.66; H 13.71 1.55 1.66; H 2.72 6.29 1.66"}}, {"copies": 10, "per_nm²": 9.7, "each_further_copy_eV": {"rev-vdW-DF2": -0.42, "r²SCAN+rVV10": -0.53, "optB88-vdW": -0.39, "RPBE": -0.27, "range": "0.26 eV, 65% of their mean size (0.14 eV without RPBE)", "signs": "agree"}, "mean_of_all_copies_eV": {"rev-vdW-DF2": -0.46, "r²SCAN+rVV10": -0.57, "optB88-vdW": -0.43, "RPBE": -0.32}, "in_rev-vdW-DF2": {"copies_by_their_bonds": {"H to 1 Ir": 10}, "bonds_to_the_slab_Å": {"H–Ir": "1.60"}, "to_the_nearest_other_copy_Å": "2.72 to 2.73", "mean_bader_charge_e": -0.05, "work_function_eV": 5.61, "largest_move_of_a_slab_atom_Å": 0.06, "the_last_copy's_wavenumbers_cm-1": "422 489 2128", "structure_Å": "H 12.28 3.91 1.65; H 9.63 8.65 1.66; H 4.10 8.64 1.65; H 6.90 3.93 1.66; H -2.69 1.56 1.66; H 5.48 6.29 1.65; H 13.66 1.56 1.65; H 5.50 -3.17 1.66; H 6.85 8.64 1.65; H 4.12 3.92 1.65"}}, {"copies": 12, "per_nm²": 11.6, "each_further_copy_eV": {"rev-vdW-DF2": -0.41, "r²SCAN+rVV10": -0.51, "optB88-vdW": -0.37, "RPBE": -0.25, "range": "0.26 eV, 68% of their mean size (0.14 eV without RPBE)", "signs": "agree"}, "mean_of_all_copies_eV": {"rev-vdW-DF2": -0.45, "r²SCAN+rVV10": -0.56, "optB88-vdW": -0.42, "RPBE": -0.31}, "in_rev-vdW-DF2": {"copies_by_their_bonds": {"H to 1 Ir": 12}, "bonds_to_the_slab_Å": {"H–Ir": "1.60"}, "to_the_nearest_other_copy_Å": "2.72", "mean_bader_charge_e": -0.05, "work_function_eV": 5.59, "largest_move_of_a_slab_atom_Å": 0.05, "the_last_copy's_wavenumbers_cm-1": "433 485 2127", "structure_Å": "H 12.32 3.92 1.65; H 9.59 8.64 1.65; H 4.13 8.64 1.65; H 6.86 3.92 1.65; H 10.95 1.55 1.65; H 8.22 6.28 1.65; H 5.50 1.55 1.65; H 2.77 6.28 1.65; H 6.86 8.64 1.65; H 4.14 3.91 1.65; H 4.14 -5.54 1.65; H 1.40 8.64 1.65"}}, {"copies": 16, "per_nm²": 15.5, "each_further_copy_eV": {"rev-vdW-DF2": -0.39, "r²SCAN+rVV10": -0.49, "optB88-vdW": -0.35, "RPBE": -0.21, "range": "0.28 eV, 78% of their mean size (0.14 eV without RPBE)", "signs": "agree"}, "mean_of_all_copies_eV": {"rev-vdW-DF2": -0.44, "r²SCAN+rVV10": -0.54, "optB88-vdW": -0.4, "RPBE": -0.29}, "in_rev-vdW-DF2": {"copies_by_their_bonds": {"H to 1 Ir": 16}, "bonds_to_the_slab_Å": {"H–Ir": "1.60"}, "to_the_nearest_other_copy_Å": "2.73", "mean_bader_charge_e": -0.04, "work_function_eV": 5.59, "largest_move_of_a_slab_atom_Å": 0.04, "the_last_copy's_wavenumbers_cm-1": "482 492 2130", "structure_Å": "H 13.71 1.54 1.63; H 5.52 1.54 1.63; H 8.25 6.27 1.63; H 5.52 -3.18 1.63; H 4.16 8.63 1.63; H 12.34 3.90 1.63; H 4.16 3.90 1.63; H 10.98 1.54 1.63; H -2.66 1.54 1.63; H 5.52 6.27 1.63; H 1.43 8.63 1.63; H 2.79 6.27 1.63; H 4.16 -5.54 1.63; H 6.89 3.91 1.63; H 9.61 8.63 1.63; H 6.89 8.63 1.63"}}, {"copies": 18, "per_nm²": 17.4, "each_further_copy_eV": {"rev-vdW-DF2": -0.14, "r²SCAN+rVV10": -0.28, "optB88-vdW": -0.05, "RPBE": -0.01, "range": "0.27 eV, 225% of their mean size (0.23 eV without RPBE)", "signs": "too near zero to tell"}, "mean_of_all_copies_eV": {"rev-vdW-DF2": -0.4, "r²SCAN+rVV10": -0.51, "optB88-vdW": -0.36, "RPBE": -0.25}, "in_rev-vdW-DF2": {"copies_by_their_bonds": {"H to 1 Ir": 16, "H to 3 Ir": 2}, "bonds_to_the_slab_Å": {"H–Ir": "1.60 to 1.88"}, "to_the_nearest_other_copy_Å": "1.92 to 2.73", "mean_bader_charge_e": -0.05, "work_function_eV": 5.41, "largest_move_of_a_slab_atom_Å": 0.09, "the_last_copy_is_bonded": "H to 1 Ir", "the_last_copy's_wavenumbers_cm-1": "471 587 2128", "structure_Å": "H 13.70 1.58 1.63; H 5.50 1.55 1.63; H 8.23 6.27 1.63; H 5.52 -3.15 1.63; H 5.45 7.88 1.00; H 12.35 3.90 1.63; H 4.07 3.88 1.63; H 10.96 1.54 1.63; H -2.71 1.31 1.66; H 5.48 6.04 1.66; H 1.35 8.61 1.63; H 2.77 6.27 1.63; H 3.87 8.76 1.66; H 4.39 -5.41 1.65; H 8.17 3.16 1.00; H 9.63 8.63 1.63; H 6.59 4.03 1.66; H 7.12 8.77 1.65"}}, {"copies": 22, "per_nm²": 21.3, "each_further_copy_eV": {"rev-vdW-DF2": -0.03, "r²SCAN+rVV10": -0.18, "optB88-vdW": 0.05, "RPBE": 0.1, "range": "0.28 eV, of values near zero (0.23 eV without RPBE)", "signs": "differ"}, "mean_of_all_copies_eV": {"rev-vdW-DF2": -0.34, "r²SCAN+rVV10": -0.45, "optB88-vdW": -0.29, "RPBE": -0.19}, "in_rev-vdW-DF2": {"copies_by_their_bonds": {"H to 1 Ir": 16, "H to 3 Ir": 6}, "bonds_to_the_slab_Å": {"H–Ir": "1.59 to 1.91"}, "to_the_nearest_other_copy_Å": "1.87 to 2.43", "mean_bader_charge_e": -0.05, "work_function_eV": 5.05, "largest_move_of_a_slab_atom_Å": 0.14, "the_last_copy_is_bonded": "H to 1 Ir", "the_last_copy's_wavenumbers_cm-1": "578 660 2125", "structure_Å": "H -2.72 1.61 1.62; H 7.06 3.99 1.64; H 3.91 -5.41 1.65; H 5.44 3.10 1.00; H -0.01 3.13 1.00; H 8.24 6.06 1.65; H 5.51 1.33 1.65; H 10.96 1.38 1.64; H 1.18 8.77 1.65; H 4.07 9.03 1.69; H 5.56 6.04 1.64; H 5.47 -3.12 1.62; H 4.12 4.26 1.69; H 12.26 4.31 1.69; H 2.70 3.07 1.02; H 5.43 7.80 1.02; H 13.75 1.31 1.64; H 2.77 6.10 1.64; H 2.71 7.86 1.00; H -2.74 7.83 1.00; H 9.78 8.71 1.64; H 6.84 8.98 1.69"}}, {"copies": 24, "per_nm²": 23.3, "each_further_copy_eV": {"rev-vdW-DF2": 0.07, "r²SCAN+rVV10": -0.08, "optB88-vdW": 0.16, "RPBE": 0.2, "range": "0.28 eV, 220% of their mean size (0.24 eV without RPBE)", "signs": "differ"}, "mean_of_all_copies_eV": {"rev-vdW-DF2": -0.3, "r²SCAN+rVV10": -0.42, "optB88-vdW": -0.25, "RPBE": -0.16}, "in_rev-vdW-DF2": {"copies_by_their_bonds": {"H to 1 Ir": 16, "H to 3 Ir": 8}, "bonds_to_the_slab_Å": {"H–Ir": "1.59 to 1.88"}, "to_the_nearest_other_copy_Å": "1.83 to 1.90", "mean_bader_charge_e": -0.05, "work_function_eV": 4.86, "largest_move_of_a_slab_atom_Å": 0.13, "the_last_copy_is_bonded": "H to 1 Ir", "the_last_copy's_wavenumbers_cm-1": "586 683 2119", "structure_Å": "H 5.44 7.81 1.01; H 2.71 7.81 1.01; H 8.22 1.36 1.64; H 0.04 1.36 1.64; H 1.37 8.98 1.69; H 2.77 6.09 1.64; H 5.50 6.09 1.64; H -0.02 3.08 1.01; H 8.17 3.08 1.01; H -0.02 7.81 1.01; H -2.75 7.81 1.01; H 2.77 1.36 1.64; H 5.50 1.36 1.64; H -1.36 4.25 1.69; H -2.69 6.09 1.64; H 6.83 4.25 1.69; H 1.37 4.25 1.69; H 5.44 3.08 1.01; H 4.10 4.25 1.69; H 0.04 6.09 1.64; H 2.71 3.08 1.01; H -1.36 8.98 1.69; H 4.10 8.98 1.69; H -4.08 8.98 1.69"}}], "denser_layers": "The search stopped at our limit of 24 copies a nm². The last rows may lie past any real saturation.", "whether_the_methods_agree_on_further_copies": {"margin_eV": 0.05, "on_each_member's_sign": {"agree": 7, "disagree": 2, "too_close_to_tell": 1}, "on_each_pair's_order": {"agree": 33, "disagree": 0, "too_close_to_tell": 12}}, "run_times": ["a search for a fragment's layers with the learned potential PET-MAD (120 atoms): 1,435 s on 16 vCPUs (AMD EPYC).", "anneals by molecular dynamics, and relaxations with a learned potential, and not DFT, 10 runs (97 to 120 atoms): 87 to 137 s each on one shared H100.", "relaxations with a learned potential, and not DFT, 10 runs (97 to 120 atoms): 1 to 2 s each on one shared H100.", "rev-vdW-DF2 relaxation of a slab in our DFT code, 65 runs (96 to 120 atoms): 58 to 270 s each on 16 vCPUs (AMD EPYC, Intel Xeon).", "rev-vdW-DF2 single point on a slab in our DFT code, with a search for lower electronic states, 12 runs (96 to 120 atoms): 31 to 1,696 s each on 16 vCPUs (AMD EPYC, Intel Xeon).", "r²SCAN+rVV10 single point on a slab in our DFT code, with a search for lower electronic states, 11 runs (96 to 120 atoms): 193 to 682 s each on 16 vCPUs (AMD EPYC, Intel Xeon).", "optB88-vdW single point on a slab in our DFT code, with a search for lower electronic states, 11 runs (96 to 120 atoms): 49 to 208 s each on 16 vCPUs (AMD EPYC, Intel Xeon).", "RPBE single point on a slab in our DFT code, with a search for lower electronic states, 11 runs (96 to 120 atoms): 50 to 189 s each on 16 vCPUs (AMD EPYC, Intel Xeon).", "rev-vdW-DF2 force constants of an adsorbate by finite differences in our DFT code, 10 runs (97 to 120 atoms): 113 to 257 s each on 16 vCPUs (AMD EPYC, Intel Xeon)."]}